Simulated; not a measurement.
{"formula": "Sr2CuZn3Sn4", "space_group": "P-4m2", "property": "electric field gradients and quadrupole couplings", "method": {"name": "r²SCAN", "program": "dft", "known_error": "In our tests on 74 crystals, 83 quadrupole couplings of various elements lay typically 10% from the measured ones, and within 25% four times in five, though small ones can be far off."}, "notes": ["The gradients are for atoms at rest. Vzz is the tensor's principal value of largest size. A coupling is the size of eQVzz/h, for the isotope's tabulated quadrupole moment Q (Stone, IAEA, INDC(NDS)-0833, 2021). A site's number counts its element's sites in the structure's order.", "Spin–orbit coupling is left out, which can move the gradients at and beside Sn. In our tests it moved some heavy elements' by next to nothing, and Bi's in Bi₂Se₃ by over half."], "values": {"sites": {"Sr": {"Vzz_1e21_V_per_m2": 1.82, "asymmetry": 0.63, "isotope": "87Sr", "quadrupole_coupling_size_MHz": 13.4, "highest_NQR_line_MHz": 2.17}, "Cu": {"Vzz_1e21_V_per_m2": -1.39, "asymmetry": 0.0, "Vzz_axis": "along c", "isotope": "63Cu", "quadrupole_coupling_size_MHz": 7.41, "highest_NQR_line_MHz": 3.71}, "Zn1": {"Vzz_1e21_V_per_m2": -2.08, "asymmetry": 0.0, "isotope": "67Zn", "quadrupole_coupling_size_MHz": 6.13, "highest_NQR_line_MHz": 1.84}, "Zn2": {"Vzz_1e21_V_per_m2": -3.15, "asymmetry": 0.07, "isotope": "67Zn", "quadrupole_coupling_size_MHz": 9.29, "highest_NQR_line_MHz": 2.78}, "Sn1": {"Vzz_1e21_V_per_m2": -16.4, "asymmetry": 0.0}, "Sn2": {"Vzz_1e21_V_per_m2": -17.6, "asymmetry": 0.0}, "Sn3": {"Vzz_1e21_V_per_m2": -2.08, "asymmetry": 0.31}}}, "structure": {"cell": {"a": 4.587, "c": 11.3}, "sites": [["Sr", "2g", 0, 0.5, 0.2375], ["Cu", "1a", 0, 0, 0], ["Zn", "1b", 0.5, 0.5, 0], ["Zn", "2g", 0, 0.5, 0.6427], ["Sn", "1c", 0.5, 0.5, 0.5], ["Sn", "1d", 0, 0, 0.5], ["Sn", "2g", 0, 0.5, 0.8745]], "relaxed_in": "r²SCAN", "starting_structure": "a calculated one from the Alexandria database"}, "ground_state": {"method": "r²SCAN", "program": "dft", "energy_above_hull_meV_per_atom": 28, "magnetic_order": "none"}, "notes_on_the_results": {"notes": ["By Löwdin's projections, Cu's d orbitals hold 9.78 electrons, and dxy + dx²−y² − (dxz + dyz)/2 − dz² is +0.02, with z along the axis of Vzz. These counts move charge from anions to cations, so they compare only between sites with like neighbours, and to about 0.03 electron. A positive imbalance makes Vzz more positive, but uneven p orbitals, which aren't counted, often outweigh it.", "At Sr, Zn1, Zn2, Sn1, Sn2 and Sn3, a coarser mesh of k-points may change the gradient by up to a quarter, or by 0.04 × 10²¹ V/m² where it is small."]}, "run_times": {"this_property": ["r²SCAN single point with electric field gradients, 2 runs (10 atoms): 27 s (784 k-points) and 31 s (1,620 k-points) on 16 vCPUs (AMD EPYC).", "r²SCAN single point (10 atoms, 384 k-points): 35 s on 4 vCPUs (AMD EPYC).", "Together these used 18 vCPU-minutes."]}}